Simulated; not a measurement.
{"formula": "SeO2", "space_group": "P4_2/mbc", "property": "relaxed structure and ground state", "method": {"name": "r²SCANh", "program": "dft", "in_general": "The crystal is relaxed with density functional theory in a plane-wave PAW code, using r²SCANh, a hybrid of r²SCAN with a tenth of exact exchange, with spin. DFT starts from a learned potential's guess (PET-MAD or PET-OMat) where that lies near the starting structure, and from the starting structure too where the guess goes far. A few collinear magnetic orders are tried wherever a moment survives, and the relaxation keeps the starting symmetry unless such an order lowers it. All this is at 0 K, for perfectly ordered crystals, without zero-point energy, spin–orbit coupling, a Hubbard U or long-range dispersion forces. Here r²SCAN relaxes each crystal first and searches its magnetic orders. r²SCANh then relaxes it again on a coarser k-mesh, and its energy is corrected to the usual mesh by the change that r²SCAN shows between the two. That leaves an error of about 2 meV per atom in an insulator, and up to 20 in a metal. Where both functionals give a crystal no moments and a gap of over 0.15 eV, and r²SCAN shows that the coarser mesh displaces its structure, that is corrected in the same way."}, "structure": {"cell": {"a": 8.431, "c": 5.066}, "sites": [["Se", "8h", 0.1375, 0.2063, 0], ["O", "8g", 0.3567, 0.8567, 0.25], ["O", "8h", 0.052, 0.8252, 0]], "relaxed_in": "r²SCANh", "starting_structure": "a measured one from the Crystallography Open Database", "before_relaxation": {"space_group": "P4_2/mbc", "cell": {"a": 8.362, "c": 5.061}, "sites": [["Se", "8h", 0.1337, 0.2102, 0], ["O", "8g", 0.362, 0.862, 0.25], ["O", "8h", 0.0571, 0.8249, 0]]}}, "values": {"volume_Å3_per_atom": 15.01, "density_g_per_cm3": 4.09, "formation_energy_eV_per_atom": -0.678, "band_gap_eV": 4.97, "least_direct_gap_eV": 5.28, "magnetic_order": "none"}, "measured": ["Measured at 286 K: a = 8.362 Å and c = 5.061 Å (Ståhl et al., Zeitschrift für Kristallographie 202, 99, 1992; COD 9008418). The relaxed volume is 1.8% larger. In the measured cell, the relaxed fractional coordinates put every atom within 0.07 Å of its measured place."], "notes_on_the_results": {"notes": ["Relaxed SeO₂: space group P4_2/mbc, 24 atoms in the primitive cell, 15.01 Å³ per atom, 4.09 g/cm³", "Neighbours: Se has 3 O (1 at 1.62 and 2 at 1.79 Å) [SeO₃ trigonal pyramid]. O1 has 2 Se at 1.79 Å (123° apart). O2 has 1 Se at 1.62 Å.", "The strongest bonds, judged by their lengths, form chains, and the shortest contact between those is Se–O at 2.80 Å.", "Formation energy: −0.678 eV per atom, from trigonal Se (space group P3_121) and O₂ molecules.", "Magnetism: no moments.", "r²SCAN had relaxed the crystal to 15.17 Å³ per atom.", "Band gap (r²SCANh): 4.97 eV, indirect, from Z to M. The least direct gap is 5.28 eV, at Z. On this structure r²SCAN's gap is 4.15 eV, and its least direct gap is 4.45 eV."]}, "run_times": {"this_calculation": ["r²SCAN single point, 3 runs (24 atoms): from 6 s (8 k-points) to 19 s (24 k-points, spin-polarised) on 4 vCPUs (AMD EPYC), summing to 41 s.", "r²SCAN relaxation (24 atoms, 24 k-points, 7 steps): 26 s on 4 vCPUs (AMD EPYC).", "r²SCAN relaxation (24 atoms, 128 k-points, 2 steps): 9 s on 16 vCPUs (AMD EPYC).", "r²SCANh relaxation (24 atoms, 8 k-points, 8 steps): 93 s on 16 vCPUs (Intel Xeon).", "r²SCAN single point with band energies (24 atoms, 24 k-points, bands at 38 k-points): 6 s on 16 vCPUs (AMD EPYC).", "r²SCAN single point with band energies (24 atoms, 24 k-points, bands at 14 k-points): 12 s on 4 vCPUs (AMD EPYC).", "r²SCANh single point with band energies (24 atoms, 16 k-points, bands at 1 k-point): 16 s on 16 vCPUs (AMD EPYC).", "Together these used 38 vCPU-minutes."]}}